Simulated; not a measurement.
{"formula": "SeI2", "space_group": "Fd-3m", "property": "orbital make-up of the electronic states", "method": {"name": "r²SCAN+rVV10, with Löwdin's projections of the states", "program": "our DFT code", "known_error": "In our tests on 61 crystals, our DFT code and VASP agreed within 0.05 eV on a centre and 1 point on a share nine times in ten, but another choice of orbitals often changes a share by 10 to 60% of itself, and typically moves a centre by 0.1 eV, or by 0.3 for an early metal's d and 0.7 for a metal's p."}, "notes": ["Our DFT code projects the states on free atoms' orbitals, made orthogonal by Löwdin's method, and our own script averages over energy, so counts and shares are approximate.", "A shell's centre is the mean energy of the middle 80% of its filled states, over all its element's atoms, and its marks are the means around their 10% and 90% points. Its count includes its share of the bonds, so a formally empty shell has one too.", "Energies are from the valence-band top, and states are counted down to −17 eV. A shell may have gaps between its marks, so its centre is a mean and needn't be a level. Weight in a distant band can pull a mark far out, and the centre too.", "The shares of the highest filled and the lowest empty state are means over any states that are degenerate with them. Those within 0.3 eV can differ, since a flatter band nearby can outweigh that state.", "The rest of the states lies in shells that aren't named, such as most elements' outer s, or in no orbital, as between the atoms.", "These states are calculated without spin–orbit coupling, which would split I 5p and Se 4p."], "caution": "The crystal's structure or ground state is in some doubt; see the notes after the results.", "structure": {"origin_choice": 2, "cell": {"a": 12.697}, "sites": [["Se", "8a", 0.125, 0.125, 0.125], ["I", "16c", 0, 0, 0]], "relaxed_in": "r²SCAN+rVV10", "starting_structure": "a calculated one from the Open Quantum Materials Database"}, "values": {"filled_shells": {"Se 4p": {"electrons_per_atom": 4.1, "centre_eV": -3.0, "lower_mark_eV": null, "upper_mark_eV": -0.2}, "I 5p": {"electrons_per_atom": 5.0, "centre_eV": -1.8, "lower_mark_eV": -4.7, "upper_mark_eV": -0.7}}, "shares_within_0.3_eV_of_the_valence_band_top_percent": {"Se 4p": 49, "I 5p": 45, "the rest": 6}, "shares_within_0.3_eV_of_the_conduction_band_bottom_percent": {"I 5p": 71, "Se 4p": 12, "the rest": 17}, "shares_of_the_highest_filled_state_percent": {"Se 4p": 49, "I 5p": 45, "the rest": 6}, "shares_of_the_lowest_empty_state_percent": {"I 5p": 81, "the rest": 19}}, "ground_state": {"method": "r²SCAN+rVV10", "program": "our DFT code", "energy_above_hull_meV_per_atom": 163, "magnetic_order": "none"}, "notes_on_the_results": {"notes": ["Part of Se 4p lies far down, among the s bands, which pull its lower mark down to −6.8 eV, so that isn't given as a value.", "The remaining notes are on the crystal's structure and ground state.", "Another structure of this formula, one from the Materials Project in space group P4_2/mnm, whose strongest bonds, judged by their lengths, form chains, lies 33 meV per atom below the crystal.", "In r²SCAN+rVV10, a gap as narrow as this crystal's is often half the real one, or less."]}, "run_times": {"this_property": ["Our DFT code, r²SCAN+rVV10 single point with density of states (6 atoms, 4×4×4 k-mesh, 8×8×8 k-mesh for the density of states): 16 s on 16 vCPUs (Intel Xeon)."]}}